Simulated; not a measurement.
{"formula": "BaSn2S3", "space_group": "Pm", "property": "electric field gradients and quadrupole couplings", "method": {"name": "r²SCAN+rVV10", "program": "dft", "known_error": "In our tests on 74 crystals, 83 quadrupole couplings of various elements lay typically 10% from the measured ones, and within 25% four times in five, though small ones can be far off."}, "notes": ["The gradients are for atoms at rest. Vzz is the tensor's principal value of largest size. A coupling is the size of eQVzz/h, for the isotope's tabulated quadrupole moment Q (Stone, IAEA, INDC(NDS)-0833, 2021). A site's number counts its element's sites in the structure's order.", "Spin–orbit coupling is left out, which can move the gradients at and beside Sn. In our tests it moved some heavy elements' by next to nothing, and Bi's in Bi₂Se₃ by over half."], "caution": "Some of these results are doubtful; see the notes after them.", "values": {"sites": {"Ba1": {"Vzz_1e21_V_per_m2": 7.53, "asymmetry": 0.76, "isotope": "137Ba", "quadrupole_coupling_size_MHz": 43.0, "highest_NQR_line_MHz": 23.5}, "Ba2": {"Vzz_1e21_V_per_m2": 8.14, "asymmetry": 0.52, "isotope": "137Ba", "quadrupole_coupling_size_MHz": 46.5, "highest_NQR_line_MHz": 24.3}, "Ba3": {"Vzz_1e21_V_per_m2": -7.32, "asymmetry": 0.77, "isotope": "137Ba", "quadrupole_coupling_size_MHz": 41.8, "highest_NQR_line_MHz": 22.8}, "Ba4": {"Vzz_1e21_V_per_m2": -5.69, "asymmetry": 0.7, "isotope": "137Ba", "quadrupole_coupling_size_MHz": 32.5, "highest_NQR_line_MHz": 17.5}, "Sn1": {"Vzz_1e21_V_per_m2": -3.5, "asymmetry": 0.29}, "Sn2": {"Vzz_1e21_V_per_m2": 4.92, "asymmetry": 0.74}, "Sn3": {"Vzz_1e21_V_per_m2": -16.7, "asymmetry": 0.28}, "Sn4": {"Vzz_1e21_V_per_m2": -21.8, "asymmetry": 0.06}, "Sn5": {"Vzz_1e21_V_per_m2": -26.5, "asymmetry": 0.02}, "Sn6": {"Vzz_1e21_V_per_m2": -14.2, "asymmetry": 0.35}, "Sn7": {"Vzz_1e21_V_per_m2": -13.7, "asymmetry": 0.11}, "Sn8": {"Vzz_1e21_V_per_m2": -22.3, "asymmetry": 0.11}, "S1": {"Vzz_1e21_V_per_m2": -9.23, "asymmetry": 0.65, "Vzz_axis": "along a", "isotope": "33S", "quadrupole_coupling_size_MHz": 15.5, "highest_NQR_line_MHz": 8.27}, "S2": {"Vzz_1e21_V_per_m2": -5.55, "asymmetry": 0.71, "Vzz_axis": "at 79° to its shortest bond (to Sn)", "isotope": "33S", "quadrupole_coupling_size_MHz": 9.32, "highest_NQR_line_MHz": 5.04}, "S3": {"Vzz_1e21_V_per_m2": -5.99, "asymmetry": 0.65, "Vzz_axis": "at 83° to its shortest bond (to Sn)", "isotope": "33S", "quadrupole_coupling_size_MHz": 10.0, "highest_NQR_line_MHz": 5.37}, "S4": {"Vzz_1e21_V_per_m2": -6.35, "asymmetry": 0.37, "Vzz_axis": "at 80° to its shortest bond (to Sn)", "isotope": "33S", "quadrupole_coupling_size_MHz": 10.7, "highest_NQR_line_MHz": 5.45}, "S5": {"Vzz_1e21_V_per_m2": -8.82, "asymmetry": 0.75, "Vzz_axis": "along a", "isotope": "33S", "quadrupole_coupling_size_MHz": 14.8, "highest_NQR_line_MHz": 8.06}, "S6": {"Vzz_1e21_V_per_m2": -9.77, "asymmetry": 0.46, "Vzz_axis": "along a", "isotope": "33S", "quadrupole_coupling_size_MHz": 16.4, "highest_NQR_line_MHz": 8.48}, "S7": {"Vzz_1e21_V_per_m2": -5.47, "asymmetry": 0.65, "Vzz_axis": "at 71° to its shortest bond (to Sn)", "isotope": "33S", "quadrupole_coupling_size_MHz": 9.18, "highest_NQR_line_MHz": 4.9}, "S8": {"Vzz_1e21_V_per_m2": -4.41, "asymmetry": 1.0, "isotope": "33S", "quadrupole_coupling_size_MHz": 7.4, "highest_NQR_line_MHz": 4.27}, "S9": {"Vzz_1e21_V_per_m2": 7.75, "asymmetry": 0.39, "Vzz_axis": "towards a neighbouring Sn", "isotope": "33S", "quadrupole_coupling_size_MHz": 13.0, "highest_NQR_line_MHz": 6.66}, "S10": {"Vzz_1e21_V_per_m2": 9.16, "asymmetry": 0.15, "Vzz_axis": "towards a neighbouring Sn", "isotope": "33S", "quadrupole_coupling_size_MHz": 15.4, "highest_NQR_line_MHz": 7.71}, "S11": {"Vzz_1e21_V_per_m2": 8.34, "asymmetry": 0.18, "Vzz_axis": "towards a neighbouring Sn", "isotope": "33S", "quadrupole_coupling_size_MHz": 14.0, "highest_NQR_line_MHz": 7.04}, "S12": {"Vzz_1e21_V_per_m2": 10.4, "asymmetry": 0.14, "Vzz_axis": "towards a neighbouring Sn", "isotope": "33S", "quadrupole_coupling_size_MHz": 17.4, "highest_NQR_line_MHz": 8.72}}}, "structure": {"cell": {"a": 11.63, "b": 4.198, "c": 13.129, "beta": 90.43}, "sites": [["Ba", "1a", 0, 0, 0], ["Ba", "1a", -0.0002, 0, 0.6709], ["Ba", "1a", 0.0075, 0, 0.3323], ["Ba", "1a", 0.5071, 0, 0.4446], ["Sn", "1a", 0.5109, 0, 0.76], ["Sn", "1a", 0.4917, 0, 0.0986], ["Sn", "1b", 0.2387, 0.5, 0.6049], ["Sn", "1b", 0.2464, 0.5, 0.9254], ["Sn", "1b", 0.2487, 0.5, 0.254], ["Sn", "1b", 0.7201, 0.5, 0.8609], ["Sn", "1b", 0.7299, 0.5, 0.1899], ["Sn", "1b", 0.7385, 0.5, 0.5129], ["S", "1a", 0.2368, 0, 0.482], ["S", "1a", 0.2475, 0, 0.1278], ["S", "1a", 0.256, 0, 0.8001], ["S", "1a", 0.7211, 0, 0.6384], ["S", "1a", 0.7266, 0, 0.9836], ["S", "1a", 0.7379, 0, 0.3176], ["S", "1b", 0.4546, 0.5, 0.6308], ["S", "1b", 0.4553, 0.5, 0.9653], ["S", "1b", 0.4564, 0.5, 0.2767], ["S", "1b", 0.9365, 0.5, 0.8333], ["S", "1b", 0.9482, 0.5, 0.1666], ["S", "1b", 0.9497, 0.5, 0.5022]], "relaxed_in": "r²SCAN+rVV10", "starting_structure": "a calculated one from the Alexandria database"}, "ground_state": {"method": "r²SCAN+rVV10", "program": "dft", "energy_above_hull_meV_per_atom": 53, "magnetic_order": "none"}, "notes_on_the_results": {"notes": ["By Löwdin's projections, S1's p orbital along the axis of Vzz holds 1.72 electrons, and the two across it 1.48 each on average; S12's p orbital along the axis of Vzz holds 1.40 electrons, and the two across it 1.66 each on average; S6's p orbital along the axis of Vzz holds 1.72 electrons, and the two across it 1.48 each on average. These counts move charge from anions to cations, so they compare only between sites with like neighbours, and to about 0.03 electron. In our tests such counts followed large changes of a gradient, but not always those of about 10%.", "Where the asymmetry is near 1, Vzz's sign and axis say little.", "The remaining notes are on the crystal's structure and ground state.", "The crystal lies 53 meV per atom above another structure of this formula, a measured one (COD 2106925) in space group P2_1/m.", "At its size, the gap in r²SCAN+rVV10 is typically 20 to 40% too narrow, by our tests, and can be under half the real one."]}, "run_times": {"this_property": ["r²SCAN+rVV10 single point with electric field gradients (24 atoms, 72 k-points): 26 s on 16 vCPUs (AMD EPYC).", "r²SCAN+rVV10 single point (24 atoms, 72 k-points): 36 s on 16 vCPUs (AMD EPYC).", "Together these used 17 vCPU-minutes."]}}